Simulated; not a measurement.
{"series": "Wet etching of SiF₃–BH₃⁻, with 3 further water molecules", "what_changes": "the etchant", "about": "These values are gathered from the members' own records, and the series may have further members that aren't given here. A pair of members is compared in the methods that have both. The methods disagree on it if two put it in opposite orders, each by more than any stated margin, and it's otherwise too close to tell if one is within that margin. Signs are counted likewise. A percentage is null where the mean size is within the margin. Agreement between methods doesn't show that they're right.", "quantities": [{"quantity": "the free-energy barrier at 25 °C, in kJ/mol, as the largest rise from the separate reactants, their complex or an intermediate", "methods_and_checks": ["Each cluster is a free molecule, whose name gives the bond that breaks after a dash, or as atoms 1 and 2 of its SMILES, and one step's rate isn't a film's etch rate. The functionals' values are def2-TZVPD single points by PySCF 2.15.1, in SMD water unless another continuum is named, on B3LYP-D4's structures, which a learned potential proposed, and with B3LYP-D4's vibrations. Any CCSD(T) is Psi4 1.11's DLPNO, with MP2's correction to the basis limit and ωB97M-V's solvation. The separate reactants are the cluster alone, and the etchant with its waters, each at 1 mol/L but for water, which is pure. Every method's barrier is along the path whose top is the lowest found by ωB97M-V, though it may start from a minimum beside that path, and every method's highest free energy is on that same path, which needn't be the lowest by the other methods. These calculations missed their check against measurements. ωB97M-V's barriers are 13 kJ/mol (17%) off on average for molecules in water, and order 49 of 53 clearly different pairs rightly, but its differences are about as far off as the measured ones are large. Against films' etch rates it's 27 kJ/mol (30%) off for Si, Ge and their compounds, and 44 (54%) too low for metals' oxides. It orders only 24 of 35 clear pairs of films rightly, and wrongly makes nitride faster than silica in dilute HF, and Ge slower than Si in H₂O₂.", {"for": ["OH⁻"], "about": "Water's own path also runs in such a bath, so a barrier above water's doesn't mean that this etchant slows the step."}, {"for": ["peracetic acid, as an oxidant"], "about": "In our oxidations by peroxides, ωB97M-V is on average 14 kJ/mol (about 12% of the barrier) above CCSD(T) at 100 highest saddles whose O–O is over 1.7 Å, by up to 49, but on average level with it at 292 shorter ones. So a barrier with a long O–O is probably too high, and its choice between two mechanisms with unlike O–O lengths is unreliable."}, {"for": ["peracetic acid, as an oxidant"], "about": "The products' complex is the lowest oxidised form that was found, which may lie further steps beyond the last saddle."}], "members": [{"member": "water", "note": "Associative.", "ωB97M-V": 141.1, "PBE0-D3(BJ)": 135.1, "r²SCAN-D4": 122.7, "LC-ωPBE-D3(BJ)": 136.2, "CCSD(T)": 147.4, "ωB97M-V in C-PCM": 143.8}, {"member": "OH⁻", "note": "Associative. Its record lists a doubt.", "ωB97M-V": 114.9, "PBE0-D3(BJ)": 112.7, "r²SCAN-D4": 91.1, "LC-ωPBE-D3(BJ)": 113.4, "CCSD(T)": 119.6, "ωB97M-V in C-PCM": 121.3}, {"member": "HF", "note": "Associative.", "ωB97M-V": 120.6, "PBE0-D3(BJ)": 120.1, "r²SCAN-D4": 108.9, "LC-ωPBE-D3(BJ)": 118.8, "CCSD(T)": 123.6, "ωB97M-V in C-PCM": 124.9}, {"member": "F⁻", "note": "Associative. Its record lists a doubt.", "ωB97M-V": 138.8, "PBE0-D3(BJ)": 134.3, "r²SCAN-D4": 117.4, "LC-ωPBE-D3(BJ)": 136.7, "CCSD(T)": 147.3, "ωB97M-V in C-PCM": 137.4}, {"member": "HF₂⁻", "note": "Associative. Its record lists a doubt.", "ωB97M-V": 116.5, "PBE0-D3(BJ)": 115.4, "r²SCAN-D4": 94.7, "LC-ωPBE-D3(BJ)": 119.1, "CCSD(T)": 124.2, "ωB97M-V in C-PCM": 121.9}, {"member": "peracetic acid, as an oxidant", "note": "Oxidation in several steps.", "ωB97M-V": 116.4, "PBE0-D3(BJ)": 103.0, "LC-ωPBE-D3(BJ)": 131.0, "ωB97M-V in C-PCM": 125.5}]}, {"quantity": "the path's highest free energy above the separate reactants at 25 °C, in kJ/mol", "methods_and_checks": ["Each cluster is a free molecule, whose name gives the bond that breaks after a dash, or as atoms 1 and 2 of its SMILES, and one step's rate isn't a film's etch rate. The functionals' values are def2-TZVPD single points by PySCF 2.15.1, in SMD water unless another continuum is named, on B3LYP-D4's structures, which a learned potential proposed, and with B3LYP-D4's vibrations. Any CCSD(T) is Psi4 1.11's DLPNO, with MP2's correction to the basis limit and ωB97M-V's solvation. The separate reactants are the cluster alone, and the etchant with its waters, each at 1 mol/L but for water, which is pure. Every method's barrier is along the path whose top is the lowest found by ωB97M-V, though it may start from a minimum beside that path, and every method's highest free energy is on that same path, which needn't be the lowest by the other methods. These calculations missed their check against measurements. ωB97M-V's barriers are 13 kJ/mol (17%) off on average for molecules in water, and order 49 of 53 clearly different pairs rightly, but its differences are about as far off as the measured ones are large. Against films' etch rates it's 27 kJ/mol (30%) off for Si, Ge and their compounds, and 44 (54%) too low for metals' oxides. It orders only 24 of 35 clear pairs of films rightly, and wrongly makes nitride faster than silica in dilute HF, and Ge slower than Si in H₂O₂.", {"for": ["OH⁻"], "about": "Water's own path also runs in such a bath, so a barrier above water's doesn't mean that this etchant slows the step."}, {"for": ["peracetic acid, as an oxidant"], "about": "In our oxidations by peroxides, ωB97M-V is on average 14 kJ/mol (about 12% of the barrier) above CCSD(T) at 100 highest saddles whose O–O is over 1.7 Å, by up to 49, but on average level with it at 292 shorter ones. So a barrier with a long O–O is probably too high, and its choice between two mechanisms with unlike O–O lengths is unreliable."}, {"for": ["peracetic acid, as an oxidant"], "about": "The products' complex is the lowest oxidised form that was found, which may lie further steps beyond the last saddle."}], "members": [{"member": "water", "ωB97M-V": 141.1, "PBE0-D3(BJ)": 135.1, "r²SCAN-D4": 122.7, "LC-ωPBE-D3(BJ)": 136.2, "CCSD(T)": 147.4, "ωB97M-V in C-PCM": 143.8}, {"member": "OH⁻", "ωB97M-V": 114.9, "PBE0-D3(BJ)": 112.7, "r²SCAN-D4": 91.1, "LC-ωPBE-D3(BJ)": 113.4, "CCSD(T)": 119.6, "ωB97M-V in C-PCM": 121.3}, {"member": "HF", "ωB97M-V": 120.6, "PBE0-D3(BJ)": 120.1, "r²SCAN-D4": 108.9, "LC-ωPBE-D3(BJ)": 118.8, "CCSD(T)": 123.6, "ωB97M-V in C-PCM": 124.9}, {"member": "F⁻", "ωB97M-V": 138.8, "PBE0-D3(BJ)": 134.3, "r²SCAN-D4": 117.4, "LC-ωPBE-D3(BJ)": 136.7, "CCSD(T)": 147.3, "ωB97M-V in C-PCM": 137.4}, {"member": "HF₂⁻", "ωB97M-V": 116.5, "PBE0-D3(BJ)": 115.4, "r²SCAN-D4": 94.7, "LC-ωPBE-D3(BJ)": 119.1, "CCSD(T)": 124.2, "ωB97M-V in C-PCM": 121.9}, {"member": "peracetic acid, as an oxidant", "ωB97M-V": 116.4, "PBE0-D3(BJ)": 103.0, "LC-ωPBE-D3(BJ)": 131.0, "ωB97M-V in C-PCM": 125.5}]}, {"quantity": "the free energy of the whole reaction with the neutral reagent, between separate molecules with no explicit water at 25 °C, in kJ/mol", "methods_and_checks": ["Each cluster is a free molecule, whose name gives the bond that breaks after a dash, or as atoms 1 and 2 of its SMILES, and one step's rate isn't a film's etch rate. The functionals' values are def2-TZVPD single points by PySCF 2.15.1, in SMD water unless another continuum is named, on B3LYP-D4's structures, which a learned potential proposed, and with B3LYP-D4's vibrations. Any CCSD(T) is Psi4 1.11's DLPNO, with MP2's correction to the basis limit and ωB97M-V's solvation. The separate reactants are the cluster alone, and the etchant with its waters, each at 1 mol/L but for water, which is pure.", "Against eight measured equilibria, ωB97M-V's net reactions are 28 kJ/mol (109%) too favourable for the four in which HF replaces a borate's OH, and 6 (47%) off on average for the rest.", {"for": ["HF"], "about": "Against the NBS tables (Wagman et al., J. Phys. Chem. Ref. Data 11, Suppl. 2, 1982), ωB97M-V in SMD hydrates a lone HF 14 kJ/mol (43%) too weakly, and a water 4 kJ/mol (16%) too strongly, which by itself makes the side with HF too high."}], "members": [{"member": "water", "ωB97M-V": -49.4, "PBE0-D3(BJ)": -39.8, "r²SCAN-D4": -55.2, "LC-ωPBE-D3(BJ)": -42.0, "CCSD(T)": -54.5, "ωB97M-V in C-PCM": -45.7}, {"member": "HF", "ωB97M-V": -61.2, "PBE0-D3(BJ)": -50.5, "r²SCAN-D4": -69.9, "LC-ωPBE-D3(BJ)": -51.6, "CCSD(T)": -68.9, "ωB97M-V in C-PCM": -55.0}, {"member": "peracetic acid, as an oxidant", "ωB97M-V": -450.1, "PBE0-D3(BJ)": -431.3, "r²SCAN-D4": -437.5, "LC-ωPBE-D3(BJ)": -443.9, "CCSD(T)": -466.3, "ωB97M-V in C-PCM": -447.3}], "agreement": {"margin": 4.0, "all methods": {"on_each_member's_sign": {"agree": 3, "disagree": 0}, "on_each_pair's_order": {"agree": 3, "disagree": 0}}, "PBE0-D3(BJ) against ωB97M-V": {"on_each_member's_sign": {"agree": 3, "disagree": 0}, "on_each_pair's_order": {"agree": 3, "disagree": 0}, "mean_difference": 13.0, "mean_absolute_difference_as_percent_of_the_mean_size": 7.0, "mean_absolute_difference_in_changes_between_members_as_percent_of_their_mean_size": 2.3}, "r²SCAN-D4 against ωB97M-V": {"on_each_member's_sign": {"agree": 3, "disagree": 0}, "on_each_pair's_order": {"agree": 3, "disagree": 0}, "mean_difference": -0.633, "mean_absolute_difference_as_percent_of_the_mean_size": 4.8, "mean_absolute_difference_in_changes_between_members_as_percent_of_their_mean_size": 5.3}, "LC-ωPBE-D3(BJ) against ωB97M-V": {"on_each_member's_sign": {"agree": 3, "disagree": 0}, "on_each_pair's_order": {"agree": 3, "disagree": 0}, "mean_difference": 7.73, "mean_absolute_difference_as_percent_of_the_mean_size": 4.1, "mean_absolute_difference_in_changes_between_members_as_percent_of_their_mean_size": 0.8}, "CCSD(T) against ωB97M-V": {"on_each_member's_sign": {"agree": 3, "disagree": 0}, "on_each_pair's_order": {"agree": 3, "disagree": 0}, "mean_difference": -9.67, "mean_absolute_difference_as_percent_of_the_mean_size": 5.2, "mean_absolute_difference_in_changes_between_members_as_percent_of_their_mean_size": 2.8}, "ωB97M-V in C-PCM against ωB97M-V": {"on_each_member's_sign": {"agree": 3, "disagree": 0}, "on_each_pair's_order": {"agree": 3, "disagree": 0}, "mean_difference": 4.23, "mean_absolute_difference_as_percent_of_the_mean_size": 2.3, "mean_absolute_difference_in_changes_between_members_as_percent_of_their_mean_size": 0.8}}}]}